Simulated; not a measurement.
{"formula": "Y2O3", "space_group": "P-3m1", "property": "Seebeck coefficient against doping and temperature", "of": {"carriers": "holes"}, "method": {"name": "Boltzmann equation at a constant relaxation time, on HSE06's bands with spin–orbit coupling, as our own script fitted them to its levels and r²SCAN's", "program": "The DFT code and BoltzTraP2 26.3.1"}, "notes": ["BoltzTraP2 interpolated the bands from 164 k-points that symmetry leaves distinct, and misses further points near the edges by about 1 meV.", "Each mass is that of one parabolic band with as many holes and the same conductivity or Seebeck coefficient.", "The values without an axis are for grains of all orientations side by side.", "While one sign of carrier conducts, the coefficient depends on how the relaxation time changes with energy, and not on its length. The second set of values has scattering in proportion to the density of states, which in doped crystals missed measurements by more, nearly always falling short, and sometimes had the wrong sign.", "Doping only moves the Fermi level in the static crystal's bands, which is crude at 10²¹ per cm³. Phonon drag and polarons are left out, and whether the crystal can be so doped or so heated isn't calculated.", "The remaining notes are on the crystal's structure and ground state.", "The gap in r²SCAN is typically 20 to 30% too narrow, by our tests."], "caution": "Some of these results are doubtful; see the notes after them.", "structure": {"cell": {"a": 3.656, "c": 5.847}, "sites": [["Y", "2d", "1/3", "2/3", 0.2492], ["O", "1a", 0, 0, 0], ["O", "2d", "1/3", "2/3", 0.6467]], "relaxed_in": "r²SCAN", "starting_structure": "a calculated one from the Open Quantum Materials Database"}, "values": {"net_doping_per_cm3": [1e+18, 1e+19, 1e+20, 1e+21], "seebeck_coefficient_microvolt_per_K": {"300 K": [511, 317, 152, 92], "600 K": [675, 478, 294, 165], "900 K": [782, 584, 391, 223]}, "seebeck_coefficient_with_scattering_by_density_of_states_microvolt_per_K": {"300 K": [436, 242, 73, -3], "600 K": [548, 350, 162, 31], "900 K": [633, 435, 241, 81]}, "seebeck_coefficient_by_axis_microvolt_per_K": {"a": {"300 K": [520, 326, 166, 105], "600 K": [697, 500, 316, 175], "900 K": [794, 596, 402, 226]}, "c": {"300 K": [503, 308, 138, 70], "600 K": [647, 450, 266, 148], "900 K": [764, 566, 374, 218]}}, "conductivity_over_relaxation_time_1e18_per_ohm_m_s": {"300 K": [0.025, 0.25, 2.2, 15], "600 K": [0.018, 0.18, 1.7, 14], "900 K": [0.014, 0.14, 1.4, 12]}, "conductivity_over_relaxation_time_by_axis_1e18_per_ohm_m_s": {"a": {"300 K": [0.018, 0.18, 1.7, 15], "600 K": [0.015, 0.15, 1.5, 13], "900 K": [0.013, 0.13, 1.2, 12]}, "c": {"300 K": [0.039, 0.38, 3.3, 17], "600 K": [0.024, 0.24, 2.2, 15], "900 K": [0.017, 0.17, 1.6, 13]}}, "fermi_level_below_the_valence_band_top_eV": {"300 K": [-0.09, -0.03, 0.05, 0.19], "600 K": [-0.25, -0.13, -0.01, 0.15], "900 K": [-0.46, -0.29, -0.1, 0.1]}, "conductivity_mass_in_electron_masses": {"300 K": [1.1, 1.1, 1.3, 1.8], "600 K": [1.5, 1.6, 1.6, 2.0], "900 K": [2.0, 2.0, 2.1, 2.3]}, "seebeck_mass_in_electron_masses": {"300 K": [1.1, 1.2, 1.3, 3.3], "600 K": [2.0, 2.1, 2.3, 3.5], "900 K": [3.1, 3.1, 3.2, 3.9]}, "highest_power_factor_over_relaxation_time_1e10_W_per_m_K2_s": {"300 K": 13, "600 K": 38, "900 K": 60}, "doping_at_that_power_factor_per_cm3": {"300 K": 1e+21, "600 K": 1e+21, "900 K": 1e+21}, "seebeck_coefficient_at_that_power_factor_microvolt_per_K": {"300 K": 92, "600 K": 165, "900 K": 223}, "with_a_coefficient_of_at_least_100_microvolt_per_K": {"highest_power_factor_over_relaxation_time_1e10_W_per_m_K2_s": {"300 K": 10}, "doping_at_that_power_factor_per_cm3": {"300 K": 6e+20}, "seebeck_coefficient_at_that_power_factor_microvolt_per_K": {"300 K": 100}}, "gap_of_these_bands_eV": 5.75}, "ground_state": {"method": "r²SCAN", "program": "dft", "energy_above_hull_meV_per_atom": 55, "magnetic_order": "none"}, "notes_on_the_results": {"notes": ["The bands are r²SCAN's, corrected by a fit to HSE06's own levels at 65 k-points. Near the edges the fit misses a point that is left out of it by about 3 meV, on average.", "The bands have a gap of 5.75 eV, against a gap of 4.70 eV in r²SCAN with spin–orbit coupling.", "Within 0.3 eV of their top, the valence bands have maxima at Γ (one valley).", "The highest power factor is sought among the dopings of 10¹⁷ to 10²¹ per cm³ that give the coefficient the carriers' own sign, and leave the Fermi level within 0.5 eV of the gap. At 300, 600 and 900 K it is still rising at one of those limits. At 300 K its coefficient is under 100 μV/K in size, so the carriers' own conduction of heat would leave a poor thermoelectric.", "The remaining notes are on the crystal's structure and ground state.", "The crystal lies 55 meV per atom above another structure of this formula, a measured one (COD 1513300) in space group Ia-3."], "on_the_method": {"known_error": "In our only tests with gaps over 1 eV in r²SCAN, on three oxides and TiCoSb, whose gaps reach 2.2 eV, it fell short of all 14 measured coefficients, typically by a third."}}, "run_times": {"this_property": ["r²SCAN+SOC single point with band energies, 3 runs (5 atoms, 196 k-points): from 6 s (bands at 31 k-points) to 16 s (bands at 80 k-points) on 4 vCPUs (AMD EPYC), summing to 32 s.", "r²SCAN+SOC single point with band energies (5 atoms, 196 k-points, bands at 93 k-points): 6 s on 16 vCPUs (AMD EPYC).", "Gaussian-process model of a hybrid's correction to the bands, 3 runs: 1 s each on 4 vCPUs (Intel Xeon), summing to 3 s.", "HSE06+SOC single point with band energies, 2 runs (5 atoms, 100 k-points, light settings): 27 s (bands at 20 k-points) and 28 s (bands at 28 k-points) on 16 vCPUs (AMD EPYC).", "BoltzTraP2, band interpolation and Boltzmann transport (5 atoms, 7 bands, 164 irreducible k-points): 8 s on 4 vCPUs (Intel Xeon).", "BoltzTraP2, band interpolation and search for valleys (5 atoms, 7 bands, 164 irreducible k-points): 2 s on 4 vCPUs (Intel Xeon).", "Together these used 19 vCPU-minutes."]}}